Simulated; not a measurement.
{"formula": "NaBF4", "space_group": "Cmcm", "property": "lattice thermal conductivity", "of": {"temperature_K": 600}, "method": {"name": "the phonons' Boltzmann equation with three-phonon, four-phonon and isotope scattering, and wave-like tunnelling between branches, on forces from r²SCAN", "program": "The DFT code, phono3py 4.13 and FourPhonon 1.3, with our own scripts for the force constants", "known_error": "In our tests near 300 K, some in PBEsol, crystals that were too anharmonic for this method or had imaginary modes came out at 0.3 to 4 times the measured value."}, "notes": ["An element's sites are numbered in the order in which the structure lists them.", "Wavevectors q are in the reciprocal axes of the conventional cell.", "The remaining notes are on the crystal's structure and ground state.", "The gap of a halide in r²SCAN is typically 25 to 35% too narrow, by our tests."], "caution": "Some of these results are doubtful; see the notes after them.", "structure": {"cell": {"a": 6.772, "b": 6.082, "c": 6.77}, "sites": [["Na", "4c", 0, 0.1481, 0.25], ["B", "4c", 0, 0.6515, 0.25], ["F", "8f", 0, 0.213, 0.5824], ["F", "8g", 0.1679, 0.5174, 0.25]], "relaxed_in": "r²SCAN", "starting_structure": "a measured one from the Crystallography Open Database"}, "values": {"conductivity_W_per_m_K": null}, "ground_state": {"method": "r²SCAN", "program": "dft", "energy_above_hull_meV_per_atom": 0, "magnetic_order": "none"}, "notes_on_the_results": {"notes": ["The conductivity isn't settled, since the calculation gives its phonons a mean width of 42.8% of their frequencies, counting none as over 100%, which is too wide for the method, whose limit is 8%. That width may be the method's error, since the crystal has stiff bonds, with phonons up to 1179 cm⁻¹, and where such bonds swing, as in a molecular ion, this method can overstate four-phonon scattering. Without four-phonon scattering, whose calculated rates are unsure once they are so high, the mean width would be 7.0%. The fitted force constants give no imaginary phonon.", "The solution itself came to 0.96 W/(m K), as a mean over directions. That and the figures below may be far off, and count as no values. In our tests, crystals that were too anharmonic mostly came out at 0.4 to 0.9 times their measured conductivities, but CuI at 4 times. The force constants were fitted to the forces in 118 randomly displaced supercells, with Born charges found by perturbation theory with r²SCAN.", "By direction, the solution came to 0.98 W/(m K) along a, 0.94 along b and 0.95 along c.", "The heat capacity is 3.16 MJ/(m³ K). In displacements as large as classical thermal motion's, the cubic forces are 22% of the harmonic ones. The strongest bonds set that figure, which says little of a loosely held atom. Over all the modes, most of which carry little heat, the phonons' widths are on average 42.8% of their frequencies, and would be 7.0% without four-phonon scattering. Four-phonon collisions make 55% of the scattering of those that carry the heat.", "Half of the heat is carried by phonons below 45 cm⁻¹, and nine tenths below 351, in a spectrum that reaches 1179 and whose widest gap runs from 782 to 1019. Half is carried by free paths of over 1.8 nm, in modes that hold 0.67% of the heat capacity. Half is carried by phonons that are faster than 2.4 km/s, and half by those that live longer than 0.63 ps. These medians follow whichever modes still carry the heat, so more scattering can raise them.", "By frequency, in steps of 200 cm⁻¹ from zero, the shares of the heat are 86, 5, 3, 0, 0 and 6%. By branch, counted from the lowest at each wavevector, the first 6 carry 29, 23, 17, 6, 1 and 1%, and the other 30 together 23%.", "These are the 8 modes with the largest shares of the heat on this mesh of 686 wavevectors, each with its number of equivalent wavevectors, its frequency, speed and lifetime, and their joint share: branch 2 at q = (0, 0, 1/7), ×2, 18 cm⁻¹, 2.5 km/s, 6.6 ps, 3.0%; branch 3 at q = (1/7, 0, 0), ×2, 34 cm⁻¹, 4.8 km/s, 1.9 ps, 2.9%; branch 1 at q = (1/7, 1/7, 0), ×4, 22 cm⁻¹, 2.3 km/s, 3.9 ps, 2.6%; branch 2 at q = (1/7, 0, 0), ×2, 17 cm⁻¹, 2.4 km/s, 5.6 ps, 2.2%; branch 1 at q = (0, 1/7, 0), ×2, 19 cm⁻¹, 2.4 km/s, 4.5 ps, 2.1%; branch 2 at q = (1/7, 0, 1/7), ×4, 34 cm⁻¹, 3.6 km/s, 1.3 ps, 2.1%; branch 1 at q = (0, 1/7, 1/7), ×4, 21 cm⁻¹, 2.3 km/s, 3.1 ps, 2.1%; branch 1 at q = (1/7, 0, 1/7), ×4, 24 cm⁻¹, 2.4 km/s, 2.7 ps, 1.9%. The modes nearest Γ also stand for the longer waves that the mesh misses, so their shares, and those of the lowest frequencies, depend on the mesh. The four-phonon rates are sampled at random, so the lifetime and share of a mode that is scattered mostly that way can be far off.", "It would be 59% higher without four-phonon scattering, the same with one isotope of each element, and the same by relaxation times. Tunnelling between modes gives 77% of it, or 0.74 W/(m K), which is left out of the shares of the heat above. Our own correction for the longest sound waves, which phono3py's mesh samples poorly, gives 3% of the conductivity. In grains of 100 nm, whose walls scatter every phonon, it is 0.95 W/(m K), or 99% as much. That includes 0.74 W/(m K) of tunnelling, which was calculated again with the walls' scattering added to the modes' widths. Of the heat in those grains, tunnelling aside, half is carried below 46 cm⁻¹ and nine tenths below 378, and the lowest three branches carry 68%. With tunnelling, the conductivity within such a grain is 0.97 W/(m K) along a, 0.93 along b and 0.94 along c. Tunnelling isn't calculated again for the mean values without four-phonon scattering and with one isotope of each element, but is held at 0.74 W/(m K).", "By the fitted force constants, the lowest optical mode at Γ is 41 cm⁻¹, moving the atoms mostly along a, with 74% of its kinetic energy on F (46% on F1 and 27% on F2), 16% on Na and 10% on B; and the lowest mode of the waves that double the cell, at q = (0, 0, 1/2), is 28 cm⁻¹, moving the atoms mostly along a, with 70% of its kinetic energy on F (38% on F1 and 32% on F2) and 20% on Na. Under 40 cm⁻¹ the fit can be off by tens of cm⁻¹, and can hide a weak instability. A mode can be low because its atoms are heavy, so these shares needn't show which atom is held most loosely.", "At 600 K its phonons are strongly damped. Heat then also shifts their frequencies, which is left out, and can change the value by a third or more. The widths and the four-phonon share may be too high, and the conductivity too low, since the crystal has stiff bonds, with phonons up to 1179 cm⁻¹, and where such bonds swing, as in a molecular ion, this method can overstate four-phonon scattering.", "A separate calculation of its harmonic spectrum, by frozen waves, found no imaginary mode at its own wavevectors."]}, "run_times": {"this_property": ["Drawing of randomly displaced supercells: 2 s on 4 vCPUs (AMD EPYC).", "r²SCAN single point, 26 runs: from 7 s to 11 s (both of those: 60 atoms, 2×2×2 k-mesh) on 16 vCPUs (AMD EPYC), summing to 3.8 min.", "r²SCAN single point, 96 runs: from 9 s (36 atoms, 2×2×2 k-mesh) to 24 s (60 atoms, 6 k-points) on 4 vCPUs (AMD EPYC), summing to 24 min.", "r²SCAN DFPT permittivity and Born charges with their ground state (12 atoms, 72 k-points, further k-points of its own for the field's response): 7 s on 16 vCPUs (AMD EPYC).", "phono3py and FourPhonon, phonon Boltzmann transport with three-phonon scattering and randomly sampled four-phonon processes, after a fit of force constants to given forces (12 atoms, 686 three-phonon q-points): 3.1 min on 16 vCPUs (Intel Xeon).", "Together these used 3.5 vCPU-hours."]}}